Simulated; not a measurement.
{"formula": "Li4P2O8·4H2O", "space_group": "P2_1/c", "property": "surface energy and band edges", "of": {"face": "(0 0 1)", "termination": "H (out of OH), with O (out of OH) at 0.49 Å, O at 0.84 Å, H at 0.93 Å, H at 1.22 Å, H at 1.35 Å, O at 1.52 Å, PO at 2.08 Å, LiO at 2.45 Å, O at 2.76 Å, 2 Li at 3.31 Å, O at 3.86 Å, LiO at 4.17 Å, PO at 4.54 Å, O at 5.10 Å, H at 5.27 Å, H at 5.40 Å, H at 5.69 Å, O at 5.78 Å, OH at 6.16 Å, OH at 6.65 Å and O at 7.04 Å beneath it as cut"}, "method": {"name": "r²SCAN on a slab, with HSE06 for the band edges that are marked so", "program": "dft", "known_error": "In our tests on ten faces, ionisation energies were on average 0.4 eV off in HSE06 and 0.8 in r²SCAN, and up to 1.1 and 1.7 too low (MgO), and seven faces' affinities 0.3 and 0.4 eV off on average, and up to 0.9 and 1.2; the surface energy is untested."}, "notes": ["The band edges given are the crystal's own.", "Broken O–O bonds may be left dangling, and a face that rebonds can have a far lower energy and other band edges.", "The surface stress is rough: in our test on one face of a metal, it went from 0.8 to 1.9 N/m with the mesh and the thickness.", "The cut isn't flat, but goes round some atoms.", "The slab is bare and stoichiometric. A learned potential (PET-OMat) chose its cut and starting positions, from which r²SCAN relaxed it, with its middle held. A reconstruction may have been missed.", "The remaining notes are on the crystal's structure and ground state.", "The gap in r²SCAN is typically 20 to 30% too narrow, by our tests."], "caution": "Some of these results are doubtful; see the notes after them.", "values": {"surface_energy_J_per_m2": 0.55, "ionisation_energy_eV": 6.75, "electron_affinity_eV": 2.11, "ionisation_energy_hse06_eV": 7.54, "electron_affinity_hse06_eV": 1.21, "work_function_eV": 6.58, "gap_at_face_eV": 0.0, "tensile_surface_stress_averaged_over_directions_N_per_m": 0.0, "outer_atoms_move_out_from_slab_middle_A": {"H": 0.01}}, "structure": {"cell": {"a": 7.896, "b": 4.956, "c": 13.375, "beta": 112}, "sites": [["Li", "4e", 0.0069, 0.0561, 0.3222], ["Li", "4e", 0.3821, 0.5722, 0.2481], ["H", "4e", 0.2189, 0.0452, 0.5167], ["H", "4e", 0.2902, 0.4026, 0.4081], ["H", "4e", 0.2928, 0.6211, 0.9419], ["H", "4e", 0.483, 0.4889, 0.4187], ["P", "4e", 0.1831, 0.0499, 0.1503], ["O", "4e", 0.0664, 0.5719, 0.7056], ["O", "4e", 0.0958, 0.5482, 0.523], ["O", "4e", 0.1871, 0.1434, 0.6514], ["O", "4e", 0.2388, 0.0514, 0.4491], ["O", "4e", 0.3581, 0.5535, 0.3944], ["O", "4e", 0.3718, 0.5767, 0.6831]], "relaxed_in": "r²SCAN", "starting_structure": "a calculated one from the Materials Project", "slab": {"atoms": 104, "thickness_A": 24.8, "surface_cell": {"a": 4.96, "b": 7.9, "gamma": 90.0}}}, "ground_state": {"method": "r²SCAN", "program": "dft", "energy_above_hull_meV_per_atom": 62, "magnetic_order": "none"}, "notes_on_the_results": {"notes": ["The face has states of its own at the Fermi level. Moments or a larger reconstruction could open a gap and lower the energy.", "HSE06 was run on a mesh that is coarse for a slab with no gap, so its band edges are less sure.", "The cut breaks 2.6 O–O (1.48 Å) bonds per nm², besides 5.1 H···O (1.97 Å) hydrogen bonds, for the two new faces together."]}, "run_times": {"this_property": ["The learned potential PET-OMat, first guess at the structure, which DFT may not use (52 atoms): 13 s on 4 vCPUs (AMD EPYC).", "The learned potential PET-OMat, screening and relaxations of candidate slabs, 4 runs: from 4.6 min (at most 128 atoms, 1 face) to 24 min (at most 200 atoms, 7 faces) on 16 vCPUs (AMD EPYC), summing to 46 min.", "r²SCAN relaxation in a fixed cell, 6 runs (cell with vacuum): from 23 s (52 atoms, 12 k-points, 11 steps) to 2.2 min (104 atoms, 8 k-points, 22 steps) on 16 vCPUs, summing to 7.2 min.", "r²SCAN single point, 10 runs: from 11 s (52 atoms, 40 k-points) to 3.0 min (104 atoms, 77 k-points, cell with vacuum) on 16 vCPUs, summing to 8.2 min.", "r²SCAN single point with band energies, 2 runs: 8 s (52 atoms, 18 k-points, bands at 1 k-point) and 1.9 min (156 atoms, 10 k-points, bands at 18 k-points, cell with vacuum) on 16 vCPUs (Intel Xeon).", "r²SCAN single point with band energies (52 atoms, 12 k-points, bands at 1 k-point): 6 s on 4 vCPUs (AMD EPYC).", "HSE06 single point with band energies (52 atoms, 12 k-points, bands at 3 k-points): 33 s on 16 vCPUs (Intel Xeon).", "HSE06 single point, 2 runs (cell with vacuum): 77 s (52 atoms, 15 k-points) and 78 s (104 atoms, 3 k-points) on 16 vCPUs (Intel Xeon).", "Together these used 18 vCPU-hours.", "These runs were for 3 cuts of its faces together."]}}